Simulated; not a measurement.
{"formula": "MnIr2Al8", "space_group": "Immm", "property": "magnetic ground state among collinear orders", "method": {"name": "r²SCAN", "program": "dft", "known_error": "On metals of V to Ni other than oxides and halides in our tests, it told rightly whether a magnet has a net moment or is an antiferromagnet in 82 of 96, made strong magnets' net moments 14% too large on average, and gave moments to 13 of 22 that have no magnetic order. Its competing phases and elements may have used any of our builds. Put on one zero, their energies agreed within 0.13 meV per atom in nine of ten, but about one magnetic run in fifty ended in another state."}, "notes": ["The moments are spins alone, and a site's is that within a sphere whose radius is about 0.4 of its atom's shortest bond.", "A label such as Al2 counts that element's sites, in the structure's order.", "The values with spin–orbit coupling rest on a further run, with no atom moved and the spins started along c. All the others leave it out.", "Plain r²SCAN's moments in the antiferromagnetic metals that we tested were about right where the measured ones are large, but 1 to 2 μB too high where those are about 2 μB or less. Plain r²SCAN also gives moments, small or large, to many metals that have no magnetic order."], "caution": "Some of these results are doubtful; see the notes after them.", "structure": {"cell": {"a": 3.983, "b": 7.363, "c": 11.132}, "sites": [["Mn", "2a", 0, 0, 0], ["Ir", "4i", 0, 0, 0.3026], ["Al", "4h", 0, 0.1881, 0.5], ["Al", "4j", 0.5, 0, 0.148], ["Al", "8l", 0, 0.2768, 0.1585]], "relaxed_in": "r²SCAN", "starting_structure": "a calculated one from the Alexandria database"}, "values": {"magnetic_order": "antiferromagnetic", "kind_of_order_is_decided_in_this_method": true, "net_moment_μB_per_formula_unit": 0.0, "site_moments_μB": {"Mn": [2.58, -2.58], "Al2": [0.04, -0.04]}, "with_spin_orbit": {"sizes_of_spin_moments_μB": {"Mn": 2.59}}, "without_it_on_the_same_k_points": {"sizes_of_spin_moments_μB": {"Mn": 2.59}}, "list_of_orders": [{"order": "the ground state's order (spins opposed in none of the Mn–Mn pairs at 3.98 Å, half at 6.97 Å and all at 7.35 Å)", "energy_meV_per_magnetic_atom": -11.1}, {"order": "parallel spins", "energy_meV_per_magnetic_atom": 0}, {"order": "spins opposed in none of the Mn–Mn pairs at 3.98 Å, all at 6.97 Å and none at 7.35 Å", "energy_meV_per_magnetic_atom": 17.7}, {"order": "spins opposed in all of the Mn–Mn pairs at 3.98 Å, half at 6.97 Å and none at 7.35 Å", "energy_meV_per_magnetic_atom": 78}]}, "ground_state": {"method": "r²SCAN", "program": "dft", "energy_above_hull_meV_per_atom": 29}, "notes_on_the_results": {"notes": ["By their coarse meshes of k-points, the list's energies can be several meV off.", "Spins are parallel out to 3.98 Å, and opposed in half of the Mn–Mn pairs at 6.96 Å and in all at 7.36 Å. The spins form alternating (011) layers, 6.1 Å apart.", "This is the lowest state found from ten collinear starts. The list's distances and energies, per Mn, are from rougher runs with fewer k-points, on the structure relaxed from parallel spins. With the two compared states relaxed and with the full k-points, this state lies 10.3 meV per Mn below parallel spins. The list leaves out further states, from +79 up."]}}